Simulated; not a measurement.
{"formula": "RuAsP", "space_group": "Pmn2_1", "property": "point defect", "of": {"defect": "interstitial H"}, "method": {"name": "HSE06 supercell at one k-point, with the atoms held where r²SCAN left them after a search in PBEsol, and corrected for its size", "program": "VASP 6.6.1, with our DFT code for the band gap and the permittivities, and pydefect 0.10.1 for the correction", "known_error": "Hydrogen's levels were 0.09 eV from measured ones on average in eight semiconductors."}, "notes": ["Charges from +1 to −1 were calculated, in a supercell of 48 atoms whose images lie 10.0 Å apart. There, at one mean-value k-point, away from Γ, VASP relaxed 14 defect structures with PBEsol, and then, with r²SCAN, the best at each charge that the defect held. A relaxation stops, often at its first step in the second functional, once it is predicted to gain under 4 meV more in the first or 8 meV in the second, and that gain is counted. One that runs out of steps may have up to 50 meV left. The size correction (after Kumagai and Oba) uses a static permittivity of 28 to 34 by axis.", "Only its likeliest places were calculated, so a lower one may have been missed. Only the nearest neighbours are listed, so longer bonds may be left out."], "caution": "Some of these results are doubtful; see the notes after them.", "structure": {"cell": {"a": 2.946, "b": 6.063, "c": 5.273}, "sites": [["Ru", "2a", 0, 0.236, 0], ["As", "2a", 0, 0.6229, 0.1542], ["P", "2a", 0, 0.8838, 0.8204]], "relaxed_in": "r²SCAN", "starting_structure": "a calculated one from the Open Quantum Materials Database"}, "values": {"host_band_gap_eV": 1.0, "stable_charges": [1, 0], "further_charges_may_be_stable": true, "transition_levels": [{"charges": "+1/0", "above_valence_band_eV": null, "below_conduction_band_eV": null}]}, "ground_state": {"method": "r²SCAN", "program": "our DFT code", "energy_above_hull_meV_per_atom": 6, "magnetic_order": "none"}, "notes_on_the_results": {"notes": ["VASP then ran HSE06 on two of the defect's structures and on the perfect cell, with the atoms held. Those are the states that were stable in r²SCAN or might become so, and the hybrid hasn't tested any other charge. The valence-band top is the perfect cell's highest level, moved by r²SCAN's step from its k-point to the true top, and the gap of 1.0 eV is HSE06's by our DFT code.", "As the Fermi level rises through the gap, the defect's charge goes from +1 to 0. (+1/0) isn't settled: at a charge of 0, not every starting structure settled in the search for a distortion that traps its electron. It isn't known whether the defect can turn negative.", "Counting from the valence-band top, the study from r²SCAN's energies, in the same gap, has (+1/0) not settled.", "At a charge of +1, it has 1 Ru at 1.58 Å and 1 As at 1.89 Å.", "These further numbers aren't settled. By HSE06's own states, at +1 and 0, (+1/0) lies 0.43 eV inside the conduction band. The energy of so spread an electron depends on the cell. At its one k-point, the perfect crystal's lowest empty level lies 0.75 eV above the conduction-band bottom, and the electron gains up to 0.17 eV by exchange with itself.", "The remaining notes are on the crystal's structure and ground state.", "In r²SCAN, a gap as narrow as this crystal's is often half the real one, or less."]}, "run_times": {"this_property": ["Our DFT code, r²SCAN single point (6 atoms, 108 k-points): 7 s on 4 vCPUs (Intel Xeon).", "Our DFT code, HSE06 single point with band energies (6 atoms, 225 k-points, bands at 7 k-points): 1.9 min on 16 vCPUs (Intel Xeon).", "Our DFT code, r²SCAN single point with band energies (6 atoms, 250 k-points, bands at 4 k-points): 13 s on 4 vCPUs (Intel Xeon).", "Our DFT code, r²SCAN DFPT Γ-point phonons, permittivity and Born charges with their ground state (6 atoms, 240 k-points, further k-points of its own for the field's response): 24 s on 16 vCPUs (AMD EPYC).", "pydefect, finite-size charge corrections, 15 runs: 2 to 3 s each on 4 vCPUs (AMD EPYC), summing to 36 s.", "Its runs, timed or not, include those on the perfect crystal, and the semilocal search for the defect's structures."]}}